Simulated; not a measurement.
{"material": "amorphous Ti₇₇Ta₁₃Bi₅Ga₅ oxide", "family": "optical oxide films and glasses", "design": {"base": "Ti", "second": "Ta", "second_percent": 13, "third": "Bi", "third_percent": 5, "fourth": "Ga", "fourth_percent": 5}, "nominal_atomic_percent": {"Bi": 1.66, "Ga": 1.66, "O": 66.83, "Ta": 4.31, "Ti": 25.54}, "method": "One cell of this glass, which learned potentials quenched from the melt and DFT then relaxed. One cell's values scatter about the glass's. Springs kept the hot anions from pairing. So fast a quench leaves more disorder than a real glass has, and the composition may really crystallise or unmix. VASP then calculated the cells in r²SCAN+rVV10 at one k-point, without spin. A cell counts as relaxed if no force is over 0.15 eV/Å. A learned potential proposes how the ions follow a strain or a field, and directions in which it slides are pinned. That can leave one cell's modulus a fifth too high. The moduli are Voigt's averages, an upper bound. Neighbours are counted within 1.32 times the cation's usual distance to its three nearest anions, and their means are over the cations. The mean bond length averages each kind of bond's median. The formation energy is from the elements' crystals and molecules, whose runs had their own cutoff and k-meshes, with no correction. The electrons' responses are plain r²SCAN's. The spectrum is of independent electrons on a finer mesh, with the empty bands raised by HSE06's shift. Tauc's line is fitted where α is 30,000 to 200,000 per cm, and no gap is given where it ends well below the cells' lowest transitions. The index is at 633 nm, from ε∞ in a finite field, with that spectrum's dispersion.", "check_against_measurements": {"summary": "Against measurements on dense films and bulk glasses of oxides and oxynitrides, this method's mean error, and its root-mean-square error in a change, were: density 1% low and 5% (45 cases); Young's modulus 18% low and 21% (29 cases); index 1% high and 3% (34 cases); dielectric constant κ 3% low and 37% (76 cases); Tauc gap 13% low and 23% (31 cases, and 1 with no value). Over amorphous materials of all sorts, they were 1% high and 2% for 50 bond lengths, and 1% high and 13% for 53 coordination numbers. No formation energy or thermal conductivity was compared.", "properties": {"density": {"bar": "met", "least_change_taken_as_resolved": "12%"}, "Young's modulus": {"bar": "missed, with an error in a change of 21% (23% among films), against a bar of 11% and 64% for predicting no change", "least_change_taken_as_resolved": "26%"}, "refractive index": {"bar": "missed, with an error in a change of 4.1% among films, against a bar of 3.5% and 19% for predicting no change", "least_change_taken_as_resolved": "7%"}, "dielectric constant κ": {"bar": "missed, with an error in a change of 37% (45% among films), against a bar of 15% and 90% for predicting no change", "least_change_taken_as_resolved": "57%"}, "Tauc gap": {"bar": "missed, with an error in a change of 23%, against a bar of 9% and 39% for predicting no change", "least_change_taken_as_resolved": "26%"}, "mean bond length": {"bar": "missed, with an error in a change of 2.7% among films, against a bar of 2% and 22% for predicting no change", "least_change_taken_as_resolved": "4%"}, "mean coordination number": {"bar": "missed, with an error in a change of 13% (15% among films), against a bar of 10% and 69% for predicting no change", "least_change_taken_as_resolved": "17%"}}}, "atoms_in_the_cell": {"Bi": 2, "Ga": 1, "O": 69, "Ta": 5, "Ti": 26}, "density_g_per_cm3": 5.172, "youngs_modulus_gpa": 104.741, "mean_coordination": 5.588, "mean_bond_length_angstrom": 1.967, "formation_energy_ev_per_atom": -3.123, "static_dielectric_constant": 28.979, "refractive_index": 2.397, "tauc_gap_ev": 4.018, "bulk_modulus_gpa": 85.362, "shear_modulus_gpa": 40.425, "electronic_dielectric_constant": 5.41, "hse06_gap_between_levels_at_gamma_ev": 3.921, "failures": [], "structure_from_the_learned_potential": {"cubic_cell_side_angstrom": 10.632, "positions_angstrom": {"Bi": [[5.505, 5.038, 7.225], [5.946, 3.274, 3.022]], "Ga": [[5.078, 5.747, 0.728]], "O": [[7.412, 6.415, 2.875], [5.336, 8.938, 7.369], [7.461, 0.182, 1.814], [3.702, 9.127, 9.335], [3.908, 2.892, 3.435], [2.453, 2.68, 5.582], [8.416, 2.041, 6.192], [2.545, 0.473, 3.101], [9.683, 0.592, 7.921], [7.648, 1.562, 9.944], [1.065, 0.027, 5.219], [8.796, 3.413, 0.961], [5.866, 5.195, 4.734], [5.864, 2.58, 0.819], [7.025, 7.151, 9.16], [0.078, 2.004, 9.901], [1.601, 6.612, 2.172], [2.786, 9.079, 1.251], [5.743, 3.619, 9.073], [3.828, 7.78, 3.42], [4.448, 6.915, 5.754], [6.655, 1.271, 4.182], [8.215, 7.884, 0.777], [8.163, 9.016, 7.893], [3.185, 2.231, 0.943], [9.917, 6.002, 2.128], [0.212, 8.313, 0.554], [1.106, 1.599, 7.15], [4.866, 0.1, 1.611], [10.143, 0.766, 1.683], [4.826, 5.253, 2.448], [8.729, 9.085, 2.991], [2.917, 0.331, 7.871], [0.298, 4.347, 4.248], [10.569, 3.779, 6.703], [6.267, 9.818, 9.756], [1.943, 0.244, 10.492], [1.06, 2.517, 2.607], [2.658, 5.217, 4.198], [4.365, 6.601, 8.61], [1.94, 6.934, 10.002], [8.938, 9.77, 10.145], [4.762, 1.153, 9.623], [8.372, 10.116, 5.397], [0.79, 4.399, 0.61], [6.64, 0.647, 7.682], [0.908, 9.552, 8.732], [8.271, 4.051, 3.957], [0.572, 9.431, 2.801], [3.816, 4.769, 10.488], [9.552, 6.173, 10.18], [8.507, 4.065, 8.868], [7.216, 7.326, 5.8], [5.108, 7.515, 0.466], [4.647, 0.713, 6.246], [3.117, 9.452, 5.63], [9.53, 6.721, 4.763], [6.862, 5.105, 0.483], [0.992, 4.967, 8.404], [1.93, 7.364, 7.211], [10.375, 9.087, 6.346], [1.334, 7.586, 4.494], [5.75, 3.117, 6.223], [10.048, 1.622, 4.492], [8.422, 4.836, 6.317], [3.267, 4.663, 7.288], [9.41, 6.885, 7.728], [2.534, 2.71, 8.902], [5.987, 9.214, 4.278]], "Ta": [[10.514, 2.766, 0.926], [6.274, 0.601, 0.457], [7.704, 5.839, 4.651], [0.646, 0.645, 3.29], [4.003, 2.952, 10.068]], "Ti": [[0.312, 6.051, 3.746], [8.616, 7.822, 9.451], [9.827, 0.428, 6.049], [2.568, 6.168, 8.362], [2.172, 8.22, 2.726], [4.848, 8.643, 5.636], [3.136, 0.417, 1.366], [6.493, 1.587, 6.035], [1.739, 3.477, 7.358], [8.76, 8.128, 6.438], [0.547, 6.248, 0.506], [1.987, 8.94, 10.09], [4.233, 6.104, 4.0], [8.26, 6.162, 1.28], [7.369, 10.157, 3.698], [2.739, 0.772, 6.132], [9.333, 3.357, 5.275], [1.473, 8.583, 5.957], [1.056, 0.74, 8.845], [5.298, 8.025, 9.429], [9.542, 9.402, 1.401], [8.151, 0.112, 8.763], [9.665, 5.012, 7.862], [7.318, 3.479, 10.115], [2.32, 3.436, 3.9], [4.807, 10.599, 8.135]]}}, "structure_relaxed_by_dft": {"cubic_cell_side_angstrom": 10.629, "positions_angstrom": {"Bi": [[5.497, 5.057, 7.2], [5.964, 3.269, 3.06]], "Ga": [[5.079, 5.742, 0.725]], "O": [[7.414, 6.413, 2.871], [5.308, 8.936, 7.356], [7.461, 0.172, 1.808], [3.708, 9.129, 9.347], [3.893, 2.898, 3.435], [2.437, 2.685, 5.577], [8.426, 2.036, 6.188], [2.551, 0.441, 3.106], [9.678, 0.594, 7.919], [7.648, 1.556, 9.941], [1.074, 0.02, 5.221], [8.784, 3.412, 0.978], [5.872, 5.193, 4.716], [5.857, 2.572, 0.814], [7.027, 7.145, 9.15], [0.082, 2.009, 9.898], [1.612, 6.647, 2.178], [2.774, 9.063, 1.252], [5.739, 3.601, 9.068], [3.834, 7.795, 3.463], [4.455, 6.874, 5.773], [6.658, 1.27, 4.162], [8.208, 7.891, 0.776], [8.173, 9.017, 7.888], [3.183, 2.217, 0.939], [9.919, 6.041, 2.128], [0.196, 8.322, 0.526], [1.084, 1.617, 7.144], [4.864, 0.07, 1.603], [10.136, 0.772, 1.689], [4.818, 5.249, 2.446], [8.718, 9.075, 2.999], [2.909, 0.32, 7.86], [0.287, 4.362, 4.213], [10.576, 3.813, 6.688], [6.272, 9.81, 9.736], [1.931, 0.231, 10.491], [1.07, 2.5, 2.603], [2.649, 5.231, 4.211], [4.379, 6.591, 8.617], [1.94, 6.933, 10.009], [8.942, 9.777, 10.139], [4.751, 1.13, 9.624], [8.352, 10.132, 5.396], [0.783, 4.4, 0.641], [6.635, 0.65, 7.678], [0.917, 9.552, 8.705], [8.258, 4.036, 3.958], [0.554, 9.423, 2.795], [3.799, 4.768, 10.481], [9.553, 6.169, 10.174], [8.508, 4.062, 8.873], [7.211, 7.316, 5.811], [5.11, 7.522, 0.482], [4.639, 0.745, 6.243], [3.121, 9.446, 5.637], [9.529, 6.734, 4.758], [6.86, 5.105, 0.472], [0.995, 4.956, 8.43], [1.94, 7.356, 7.236], [10.361, 9.097, 6.337], [1.335, 7.602, 4.521], [5.786, 3.121, 6.162], [10.06, 1.633, 4.497], [8.424, 4.842, 6.314], [3.264, 4.654, 7.285], [9.422, 6.888, 7.725], [2.541, 2.685, 8.895], [5.982, 9.205, 4.285]], "Ta": [[10.5, 2.748, 0.939], [6.27, 0.602, 0.452], [7.714, 5.838, 4.65], [0.657, 0.645, 3.296], [4.011, 2.951, 10.061]], "Ti": [[0.323, 6.078, 3.737], [8.614, 7.824, 9.453], [9.817, 0.435, 6.051], [2.57, 6.151, 8.38], [2.179, 8.252, 2.75], [4.839, 8.61, 5.625], [3.139, 0.411, 1.361], [6.503, 1.575, 6.021], [1.732, 3.476, 7.361], [8.761, 8.12, 6.434], [0.553, 6.234, 0.515], [1.982, 8.934, 10.08], [4.235, 6.101, 3.989], [8.257, 6.164, 1.274], [7.365, 10.143, 3.69], [2.745, 0.785, 6.127], [9.342, 3.355, 5.264], [1.476, 8.594, 5.99], [1.062, 0.745, 8.838], [5.297, 8.022, 9.439], [9.531, 9.396, 1.393], [8.146, 0.11, 8.759], [9.671, 5.013, 7.876], [7.314, 3.466, 10.112], [2.312, 3.453, 3.9], [4.811, 10.6, 8.123]]}}, "run_times": ["melt and quench on the learned potential PET-MAD-S 1.6 (with VASP's single points, to correct its pressure), 6 runs (97 to 103 atoms): 7,560 to 10,864 s each on 4 vCPUs (AMD EPYC).", "r²SCAN+rVV10 relaxation in VASP, 6 runs (97 to 103 atoms): 435 to 2,698 s each on 16 vCPUs (AMD EPYC, Intel Xeon).", "r²SCAN response to a field in VASP, 4 runs (99 to 103 atoms): 1,621 to 2,320 s each on 16 vCPUs (AMD EPYC).", "r²SCAN response to a field in VASP (again, by damped steps, as the Born charges had missed their sum rule), 2 runs (99 to 103 atoms): 2,495 to 3,866 s each on 16 vCPUs (AMD EPYC, Intel Xeon).", "r²SCAN+rVV10 force constants in VASP, 4 runs (99 to 103 atoms): 944 to 4,418 s each on 16 vCPUs (AMD EPYC, Intel Xeon).", "r²SCAN+rVV10 elastic constants in VASP, 6 runs (97 to 103 atoms): 1,710 to 2,871 s each on 16 vCPUs (AMD EPYC, Intel Xeon).", "HSE06 levels in VASP, 4 runs (99 to 103 atoms): 256 to 442 s each on 16 vCPUs (AMD EPYC, Intel Xeon).", "r²SCAN optical spectrum in VASP, 4 runs (99 to 103 atoms): 621 to 1,063 s each on 16 vCPUs (AMD EPYC, Intel Xeon)."]}